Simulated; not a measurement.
{"material": "amorphous Y₇₃Si₁₅Zr₁₂ oxynitride with 27% N", "family": "amorphous high-κ oxides", "design": {"base": "Y", "second": "Zr", "second_percent": 12, "third": "Si", "third_percent": 15, "fourth": null, "fourth_percent": 0, "nitrogen": 27}, "nominal_atomic_percent": {"N": 15.94, "O": 43.09, "Si": 6.15, "Y": 29.91, "Zr": 4.92}, "method": "One cell of this glass, which learned potentials quenched from the melt and DFT then relaxed. One cell's values scatter about the glass's. Springs kept the hot anions from pairing. So fast a quench leaves more disorder than a real glass has, and the composition may really crystallise or unmix. VASP then calculated the cells in r²SCAN+rVV10 at one k-point, without spin. A cell counts as relaxed if no force is over 0.15 eV/Å. A learned potential proposes how the ions follow a strain or a field, and directions in which it slides are pinned. That can leave one cell's modulus a fifth too high. The moduli are Voigt's averages, an upper bound. Neighbours are counted within 1.32 times the cation's usual distance to its three nearest anions, and their means are over the cations. The mean bond length averages each kind of bond's median. The formation energy is from the elements' crystals and molecules, whose runs had their own cutoff and k-meshes, with no correction. The electrons' responses are plain r²SCAN's. The spectrum is of independent electrons on a finer mesh, with the empty bands raised by HSE06's shift. Tauc's line is fitted where α is 30,000 to 200,000 per cm, and no gap is given where it ends well below the cells' lowest transitions. The index is at 633 nm, from ε∞ in a finite field, with that spectrum's dispersion.", "check_against_measurements": {"summary": "Against measurements on dense films and bulk glasses of oxides and oxynitrides, this method's mean error, and its root-mean-square error in a change, were: density 1% low and 5% (45 cases); Young's modulus 18% low and 21% (29 cases); index 1% high and 3% (34 cases); dielectric constant κ 3% low and 37% (76 cases); Tauc gap 13% low and 23% (31 cases, and 1 with no value). Over amorphous materials of all sorts, they were 1% high and 2% for 50 bond lengths, and 1% high and 13% for 53 coordination numbers. No formation energy or thermal conductivity was compared.", "properties": {"density": {"bar": "met", "least_change_taken_as_resolved": "12%"}, "Young's modulus": {"bar": "missed, with an error in a change of 21% (23% among films), against a bar of 11% and 64% for predicting no change", "least_change_taken_as_resolved": "26%"}, "refractive index": {"bar": "missed, with an error in a change of 4.1% among films, against a bar of 3.5% and 19% for predicting no change", "least_change_taken_as_resolved": "7%"}, "dielectric constant κ": {"bar": "missed, with an error in a change of 37% (45% among films), against a bar of 15% and 90% for predicting no change", "least_change_taken_as_resolved": "57%"}, "Tauc gap": {"bar": "missed, with an error in a change of 23%, against a bar of 9% and 39% for predicting no change", "least_change_taken_as_resolved": "26%"}, "mean bond length": {"bar": "missed, with an error in a change of 2.7% among films, against a bar of 2% and 22% for predicting no change", "least_change_taken_as_resolved": "4%"}, "mean coordination number": {"bar": "missed, with an error in a change of 13% (15% among films), against a bar of 10% and 69% for predicting no change", "least_change_taken_as_resolved": "17%"}}}, "atoms_in_the_cell": {"N": 16, "O": 43, "Si": 6, "Y": 30, "Zr": 5}, "density_g_per_cm3": 4.828, "youngs_modulus_gpa": 106.933, "mean_coordination": 5.659, "mean_bond_length_angstrom": 2.228, "formation_energy_ev_per_atom": -3.103, "bulk_modulus_gpa": 99.709, "shear_modulus_gpa": 40.467, "failures": [], "structure_from_the_learned_potential": {"cubic_cell_side_angstrom": 11.309, "positions_angstrom": {"N": [[7.234, 5.07, 2.737], [6.998, 5.366, 6.638], [4.973, 4.534, 4.818], [5.621, 7.203, 1.283], [1.173, 1.16, 2.224], [1.351, 4.666, 0.957], [9.699, 4.31, 5.677], [3.168, 6.502, 11.004], [9.489, 6.415, 8.066], [1.781, 7.008, 7.187], [2.016, 3.682, 3.63], [0.494, 6.474, 10.392], [1.979, 9.614, 4.958], [6.106, 2.264, 3.005], [2.312, 9.947, 7.758], [5.7, 6.369, 9.857]], "O": [[7.74, 4.069, 11.146], [9.934, 3.989, 1.432], [4.539, 10.605, 5.714], [4.917, 3.817, 7.589], [2.653, 8.93, 1.865], [1.403, 1.284, 7.502], [5.12, 4.698, 0.588], [7.677, 10.388, 4.385], [8.141, 7.79, 3.796], [7.69, 3.087, 8.604], [1.61, 3.944, 6.918], [0.175, 7.803, 1.608], [8.977, 2.364, 3.531], [3.259, 6.9, 4.135], [9.952, 0.536, 6.408], [8.599, 1.151, 0.451], [7.999, 8.546, 6.282], [11.009, 8.058, 5.12], [0.214, 1.895, 4.578], [0.058, 1.544, 10.656], [5.062, 8.567, 7.815], [10.719, 9.419, 8.104], [9.088, 6.83, 0.543], [3.616, 9.066, 10.321], [2.13, 4.325, 9.674], [5.027, 2.252, 9.843], [10.422, 3.588, 8.474], [8.039, 8.929, 9.215], [4.668, 10.651, 2.604], [5.259, 11.224, 11.016], [4.07, 1.058, 7.51], [9.35, 0.367, 9.268], [3.845, 2.032, 0.941], [6.663, 11.138, 8.447], [9.01, 9.646, 0.396], [0.271, 9.867, 10.768], [2.827, 1.2, 4.423], [4.367, 6.238, 6.79], [10.334, 10.379, 2.823], [2.852, 0.953, 10.142], [5.851, 8.353, 4.68], [10.753, 6.023, 3.301], [6.974, 1.629, 5.684]], "Si": [[4.291, 1.261, 10.907], [1.861, 5.44, 10.872], [5.359, 4.979, 6.445], [7.393, 8.846, 4.803], [4.803, 6.261, 0.049], [1.606, 2.058, 3.658]], "Y": [[10.671, 3.83, 3.575], [9.928, 8.115, 9.9], [9.617, 0.464, 4.308], [9.399, 2.472, 10.072], [1.642, 2.476, 0.499], [1.695, 8.353, 0.024], [9.48, 6.624, 5.249], [11.12, 2.494, 6.661], [3.936, 8.462, 5.79], [7.234, 3.535, 4.634], [1.294, 7.781, 3.547], [4.42, 3.47, 2.567], [6.967, 7.399, 8.085], [6.059, 4.15, 9.748], [6.166, 1.738, 7.601], [4.42, 10.43, 8.764], [7.855, 2.767, 1.711], [8.737, 10.44, 7.53], [10.578, 0.012, 0.85], [0.45, 5.489, 8.256], [2.708, 5.052, 5.317], [5.574, 6.507, 3.528], [2.922, 2.734, 8.31], [0.602, 11.173, 9.058], [7.644, 10.849, 10.481], [2.546, 10.772, 3.015], [9.472, 8.516, 2.149], [3.613, 7.209, 8.766], [4.673, 9.283, 0.978], [5.791, 0.379, 4.175]], "Zr": [[0.857, 8.736, 6.732], [7.355, 5.808, 0.915], [8.767, 4.602, 7.513], [2.704, 0.024, 6.25], [10.914, 5.736, 1.109]]}}, "structure_relaxed_by_dft": {"cubic_cell_side_angstrom": 11.307, "positions_angstrom": {"N": [[7.239, 5.051, 2.742], [7.001, 5.349, 6.644], [4.976, 4.527, 4.821], [5.635, 7.194, 1.283], [1.171, 1.184, 2.216], [1.359, 4.687, 0.973], [9.704, 4.301, 5.661], [3.179, 6.511, 11.0], [9.498, 6.414, 8.053], [1.779, 6.986, 7.141], [2.04, 3.678, 3.65], [0.512, 6.481, 10.377], [1.977, 9.605, 4.957], [6.095, 2.249, 3.012], [2.303, 9.927, 7.759], [5.691, 6.379, 9.838]], "O": [[7.732, 4.06, 11.141], [9.929, 3.99, 1.403], [4.535, 10.593, 5.744], [4.903, 3.815, 7.592], [2.643, 8.921, 1.867], [1.404, 1.272, 7.501], [5.125, 4.704, 0.585], [7.667, 10.389, 4.367], [8.142, 7.788, 3.781], [7.69, 3.087, 8.603], [1.611, 3.936, 6.925], [0.182, 7.803, 1.608], [8.979, 2.369, 3.516], [3.276, 6.898, 4.132], [9.957, 0.533, 6.417], [8.588, 1.16, 0.444], [8.006, 8.55, 6.272], [10.996, 8.068, 5.1], [0.21, 1.89, 4.573], [0.057, 1.557, 10.65], [5.062, 8.571, 7.821], [10.706, 9.406, 8.091], [9.098, 6.837, 0.536], [3.62, 9.075, 10.33], [2.135, 4.321, 9.687], [5.039, 2.247, 9.845], [10.429, 3.587, 8.468], [8.032, 8.93, 9.206], [4.657, 10.629, 2.63], [5.254, 11.226, 11.025], [4.07, 1.055, 7.51], [9.357, 0.359, 9.28], [3.846, 2.048, 0.951], [6.664, 11.15, 8.449], [8.997, 9.656, 0.409], [0.256, 9.874, 10.768], [2.824, 1.179, 4.424], [4.385, 6.245, 6.795], [10.345, 10.394, 2.824], [2.85, 0.969, 10.148], [5.85, 8.354, 4.681], [10.746, 6.01, 3.291], [6.989, 1.617, 5.687]], "Si": [[4.292, 1.268, 10.917], [1.87, 5.45, 10.881], [5.36, 4.972, 6.445], [7.392, 8.845, 4.792], [4.814, 6.269, 0.04], [1.612, 2.057, 3.657]], "Y": [[10.68, 3.818, 3.549], [9.922, 8.106, 9.892], [9.607, 0.469, 4.315], [9.392, 2.494, 10.087], [1.645, 2.495, 0.49], [1.693, 8.367, 0.01], [9.481, 6.623, 5.243], [11.123, 2.485, 6.655], [3.933, 8.461, 5.791], [7.247, 3.528, 4.64], [1.305, 7.76, 3.54], [4.421, 3.486, 2.587], [6.955, 7.395, 8.07], [6.047, 4.156, 9.738], [6.164, 1.75, 7.603], [4.422, 10.437, 8.767], [7.831, 2.761, 1.714], [8.72, 10.441, 7.53], [10.569, 0.032, 0.847], [0.461, 5.477, 8.255], [2.705, 5.055, 5.339], [5.57, 6.506, 3.536], [2.919, 2.724, 8.322], [0.555, 11.177, 9.044], [7.642, 10.848, 10.482], [2.523, 10.76, 3.013], [9.489, 8.527, 2.154], [3.611, 7.215, 8.76], [4.672, 9.277, 0.994], [5.764, 0.379, 4.198]], "Zr": [[0.85, 8.725, 6.722], [7.366, 5.796, 0.926], [8.78, 4.596, 7.508], [2.693, 0.018, 6.258], [10.912, 5.739, 1.111]]}}, "run_times": ["melt and quench on the learned potential PET-MAD-S 1.6 (with VASP's single points, to correct its pressure), 6 runs (100 to 103 atoms): 5,520 to 8,518 s each on 4 vCPUs (AMD EPYC).", "r²SCAN+rVV10 relaxation in VASP, 6 runs (100 to 103 atoms): 313 to 604 s each on 16 vCPUs (AMD EPYC, Intel Xeon).", "r²SCAN response to a field in VASP, 4 runs (100 atoms): 1,880 to 3,879 s each on 16 vCPUs (AMD EPYC).", "r²SCAN+rVV10 force constants in VASP, 4 runs (100 atoms): 503 to 810 s each on 16 vCPUs (AMD EPYC, Intel Xeon).", "r²SCAN+rVV10 elastic constants in VASP, 6 runs (100 to 103 atoms): 657 to 1,345 s each on 16 vCPUs (AMD EPYC, Intel Xeon).", "HSE06 levels in VASP, 4 runs (100 atoms): 234 to 467 s each on 16 vCPUs (AMD EPYC, Intel Xeon).", "r²SCAN optical spectrum in VASP, 4 runs (100 atoms): 674 to 1,181 s each on 16 vCPUs (AMD EPYC)."]}